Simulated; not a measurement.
{"series": "Films of Ga (space group Cmcm) with diffuse faces", "what_changes": "the face and the current's direction", "about": "These values are gathered from the members' own records, and the series may have further members that aren't given here. A pair of members is compared in the methods that have both. The methods disagree on it if two put it in opposite orders, each by more than any stated margin, and it's otherwise too close to tell if one is within that margin. Signs are counted likewise. A percentage is null where the mean size is within the margin. Agreement between methods doesn't show that they're right.", "quantities": [{"quantity": "the resistivity at 10 nm and 295 K, in µΩ cm", "methods_and_checks": ["Plane-wave PAW DFT, on perfect crystals, each at its functional's own 0 K lattice. Each film or square line is a flawless single crystal at 295 K, with the bulk's bands, and with walls that are assumed to scatter every electron diffusely. Grain boundaries, liners, surface states and confinement are left out, so the narrowest widths only show that model's limit. It's solved in the relaxation-time approximation, in which each state takes the transport time of the nearest patch of the Fermi surface in the bulk's full Boltzmann solution for scattering by phonons. A mean is over 192 evenly spread orientations, as for long grains in series. This model passed its lab check on elemental metals' films. With diffuse faces the main method differed from 16 measured rises in resistivity of thin single-crystal films, of 6 elemental metals and nearly all from one laboratory, by 39% on average (12 too low), where our limit for passing is 50%, and gave about half of the one magnet's. It differed from 12 less certain values by a factor of 1.5 on average. An earlier study of this model missed a stricter limit on more films. Lines are unchecked. No compound has a firm check. The indices count a conventional cell whose a, b and c are 2.74, 7.93 and 3.34 Å. In RPBE the program warned that its phonons hadn't converged with their meshes. Its lattice has imaginary harmonic phonons at 295 K in PBEsol and RPBE, of up to 1.3i meV. Whether the real crystal keeps this structure wasn't calculated."], "members": [{"member": "(001), with the current along [100]", "r²SCAN": 15.9}, {"member": "(001), with the current at right angles to [100]", "r²SCAN": 16.8}, {"member": "(100), with the current along [001]", "r²SCAN": 9.6}, {"member": "(100), with the current at right angles to [001]", "r²SCAN": 12.7}, {"member": "(010), with the current along [100]", "r²SCAN": 15.0}, {"member": "(010), with the current at right angles to [100]", "r²SCAN": 11.2}, {"member": "(110), with the current along [001]", "r²SCAN": 9.79}, {"member": "(110), with the current at right angles to [001]", "r²SCAN": 13.5}, {"member": "(101), with the current along [10-1]", "r²SCAN": 13.4}, {"member": "(101), with the current at right angles to [10-1]", "r²SCAN": 14.6}, {"member": "(011), with the current along [100]", "r²SCAN": 15.7}, {"member": "(011), with the current at right angles to [100]", "r²SCAN": 14.6}, {"member": "(111), with the current along [1-10]", "r²SCAN": 15.0}, {"member": "(111), with the current at right angles to [1-10]", "r²SCAN": 12.7}]}]}